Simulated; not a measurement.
{"formula": "LaZnFeSnO6", "space_group": "Pc", "property": "relaxed structure and formation energy", "method": {"name": "r²SCAN+U (U = 2.5 eV on Fe)", "program": "dft", "known_error": "On oxides and halides with a U in our tests, it missed measured formation enthalpies by 0.03 eV per atom and volumes by 1% on average. Its competing phases and elements may have used any of our builds. Put on one zero, their energies agreed within 0.13 meV per atom in nine of ten, but about one magnetic run in fifty ended in another state."}, "notes": ["A learned potential took the relaxation's first steps, and DFT finished it. No distortion of lower symmetry was looked for, except any that an order of spins or orbitals brings, so the crystal may be unstable against one.", "The values with spin–orbit coupling rest on a further run, with no atom moved and the spins started along c. All the others leave it out.", "The hull is built from a list of measured and predicted phases of these elements, in the same method. Most of those were relaxed by a learned potential and then loosely by DFT, which in a few left the potential's cell as it was.", "The energies of the metals with a U, and of O₂, F₂ and Cl₂, each have a shift that is fitted to measured formation enthalpies.", "A label such as O1 counts that element's sites, in the structure's order.", "Our list of phases has no other structure of this formula, so none was compared.", "Its gap is called direct or indirect in the zone of the magnetic cell, which is twice as large as the crystal's primitive cell and folds its bands.", "In our tests on oxides, the gap in r²SCAN with a U missed measured ones by 0.5 eV on average, and was about as often too wide as too narrow.", "r²SCAN+U can choose the wrong magnetic order, or give one to a crystal that really has none."], "values": {"formation_energy_eV_per_atom": -2.247, "energy_above_hull_meV_per_atom": 120, "band_gap_eV": 2.89, "gap_is_direct": false, "least_direct_gap_eV": 2.92, "density_g_per_cm3": 6.39, "volume_Å3_per_atom": 12.35, "magnetic_order": "antiferromagnetic", "kind_of_order_is_decided_in_this_method": true, "net_moment_μB_per_formula_unit": 0.0, "formation_energy_with_spin_orbit_eV_per_atom": -2.245, "band_gap_with_spin_orbit_eV": 2.87, "dimensions_of_bonding": 3, "is_polar": true, "nearest_neighbours_Å": {"Fe–O": 1.89, "Zn–O": 1.96, "Sn–O": 2.01, "La–O": 2.34}, "neighbours": {"La": "8 O at 2.34 to 2.79 Å [1 more O at 3.06 Å]", "Zn": "4 O at 1.96 to 2.20 Å [ZnO₄, all to one side, with angles of 81 to 130°]", "Fe": "6 O at 1.89 to 2.35 Å [FeO₆ octahedron, uneven bonds, angles 77 to 101°]", "Sn": "6 O at 2.01 to 2.23 Å [SnO₆ octahedron, uneven bonds, angles 79 to 100°]", "O1 and O3": "1 Zn at 1.98 to 2.00 Å, 1 Fe at 2.12 to 2.35 Å, 1 Sn at 2.06 to 2.23 Å and 2 La at 2.61 to 2.79 Å", "O2 and O6": "1 Fe at 1.89 to 1.95 Å, 1 Sn at 2.01 to 2.02 Å (Fe–O–Sn 145 to 146°) and 1 La at 2.34 to 2.38 Å", "O4": "1 Fe at 2.02 Å, 1 Sn at 2.08 Å, 1 Zn at 2.20 Å and 1 La at 2.39 Å", "O5": "1 Zn at 1.96 Å, 1 Fe at 2.07 Å, 1 Sn at 2.09 Å and 1 La at 2.55 Å"}, "shortest_distances_of_other_pairs_Å": {"Zn–Sn": 3.13, "Zn–Fe": 3.17, "La–Sn": 3.33, "La–Fe": 3.34, "La–Zn": 3.35, "Fe–Sn": 3.75}, "lowest_mixture_of_other_formulas": [{"formula": "La2Sn2O7", "space_group": "Fd-3m", "share_of_atoms": 0.55, "formation_energy_eV_per_atom": -2.907, "structure_is_from": "the Materials Project"}, {"formula": "ZnFe2O4", "space_group": "Fd-3m", "share_of_atoms": 0.35, "formation_energy_eV_per_atom": -1.705, "structure_is_from": "the Materials Project"}, {"formula": "ZnO", "space_group": "P6_3mc", "share_of_atoms": 0.1, "formation_energy_eV_per_atom": -1.71, "structure_is_from": "the Materials Project"}], "energy_above_that_mixture_meV_per_atom": 120}, "structure": {"cell": {"a": 5.435, "b": 5.812, "c": 9.509, "beta": 124.7}, "sites": [["La", "2a", 0, 0.1948, 0], ["Zn", "2a", 0.4967, 0.1426, 0.4953], ["Fe", "2a", 0.7396, 0.2781, 0.2526], ["Sn", "2a", 0.2272, 0.2753, 0.7436], ["O", "2a", 0.0845, 0.0501, 0.3012], ["O", "2a", 0.3831, 0.4354, 0.2058], ["O", "2a", 0.4734, 0.0683, 0.6909], ["O", "2a", 0.5629, 0.2318, 0.0017], ["O", "2a", 0.8482, 0.2219, 0.4964], ["O", "2a", 0.9741, 0.455, 0.7988]], "relaxed_in": "r²SCAN+U (U = 2.5 eV on Fe)", "before_relaxation": {"source": "a calculated one from the Alexandria database", "space_group": "Pc", "cell": {"a": 5.477, "b": 5.902, "c": 9.588, "beta": 124.64}, "sites": [["La", "2a", 0, 0.1872, 0], ["Zn", "2a", 0.4946, 0.1411, 0.4948], ["Fe", "2a", 0.7384, 0.2799, 0.2529], ["Sn", "2a", 0.2259, 0.2807, 0.7436], ["O", "2a", 0.0788, 0.0528, 0.3014], ["O", "2a", 0.3755, 0.4291, 0.2034], ["O", "2a", 0.4703, 0.0687, 0.6916], ["O", "2a", 0.5649, 0.232, 0.0023], ["O", "2a", 0.8463, 0.2222, 0.4956], ["O", "2a", 0.968, 0.4498, 0.8008]]}}, "notes_on_the_results": {"notes": ["Through its 8 O, La shares faces with 1 Fe and 1 Sn, edges with 2 Zn, 2 Fe and 2 Sn, and corners with 4 La, 2 Zn, 1 Fe and 1 Sn. Through its 4 O, Zn shares edges with 2 La, 1 Fe and 1 Sn, and corners with 2 La, 2 Fe and 2 Sn. Through its 6 O, Fe shares a face with 1 La, edges with 2 La and 1 Zn, and corners with 1 La, 2 Zn and 6 Sn. Through its 6 O, Sn shares a face with 1 La, edges with 2 La and 1 Zn, and corners with 1 La, 2 Zn and 6 Fe.", "The formation energy is relative to double hcp La, hcp Zn, Fe's fitted energy, grey Sn and O₂'s fitted energy.", "Occupations of the d shells' natural orbitals, out of 1 for each spin, with U = 2.5 eV on Fe: Fe, majority 1.00 × 3, 0.99 × 2 and minority 0.25, 0.23, 0.12, 0.10, 0.09."]}, "run_times": {"relaxation_and_ground_state": ["The learned potential PET-OMat, first guess at the structure, which DFT may not use (20 atoms): 9 s on 4 vCPUs (AMD EPYC).", "r²SCAN+U single point, 8 runs (20 atoms): from 17 s (24 k-points, light settings) to 36 s (36 k-points, spin-polarised) on 4 vCPUs (AMD EPYC), summing to 3.4 min.", "r²SCAN+U single point, 13 runs (spin-polarised): from 11 s (40 atoms, 12 k-points, light settings) to 48 s (40 atoms, 96 k-points) on 16 vCPUs (AMD EPYC), summing to 4.4 min.", "r²SCAN+U relaxation (20 atoms, 36 k-points, spin-polarised, 6 steps): 23 s on 16 vCPUs (AMD EPYC).", "r²SCAN+U single point with band energies, 4 runs (40 atoms, spin-polarised): from 32 s (18 k-points, bands at 12 k-points) to 2.2 min (96 k-points, bands at 67 k-points) on 16 vCPUs (AMD EPYC), summing to 6.0 min.", "r²SCAN+U+SOC single point with band energies (40 atoms, 18 k-points, bands at 12 k-points): 6.7 min on 16 vCPUs (AMD EPYC).", "Together these used 4.9 vCPU-hours."]}}